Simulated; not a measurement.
{"formula": "Ta2NbAlB8", "space_group": "P6/mmm", "property": "Bader charges", "method": {"name": "r²SCAN, with Bader's analysis of the density", "program": "our DFT code", "known_error": "In our tests on over 100 crystals, our DFT code's and VASP's mean charges of an element differed by 0.01 e in the median, and by about 0.3 e at most, in perchlorates, where our DFT code's match a calculation with all the electrons."}, "notes": ["Sites are numbered by element in the order of the structure's list, and are given only where an element's atoms differ by 0.05 e or more.", "A Bader charge is not an oxidation state: in a salt it's usually smaller, and in an alloy it also counts how the atoms share the space.", "Our own script averages the atoms' charges, and gives any maximum of the density on a bond between two like atoms of a non-metal or metalloid to those atoms.", "Electrons between the atoms, as in an electride, count as an atom's unless the density has a maximum there.", "The values leave out spin–orbit coupling."], "structure": {"cell": {"a": 3.043, "c": 13.512}, "sites": [["Ta", "2e", 0, 0, 0.2468], ["Nb", "1a", 0, 0, 0], ["Al", "1b", 0, 0, 0.5], ["B", "4h", "1/3", "2/3", 0.1256], ["B", "4h", "1/3", "2/3", 0.3797]], "relaxed_in": "r²SCAN", "starting_structure": "a calculated one, made by putting other elements into a structure from the Materials Project or the Crystallography Open Database and relaxing it with the learned potential PET-OMat"}, "values": {"mean_charges_e": {"Ta": 1.48, "Nb": 1.37, "Al": 2.33, "B": -0.83}, "charges_of_unlike_sites_e": {"B1": -0.74, "B2": -0.93}, "mean_basin_volumes_Å3": {"Ta": 11.6, "Nb": 11.4, "Al": 4.3, "B": 8.7}}, "ground_state": {"method": "r²SCAN", "program": "our DFT code", "energy_above_hull_meV_per_atom": 72, "magnetic_order": "none"}, "run_times": {"this_property": ["Our DFT code, r²SCAN single point with Bader charges (12 atoms, 1,024 k-points): 26 s on 4 vCPUs (AMD EPYC)."]}}